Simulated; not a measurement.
{"formula": "C10H5ClF2N2OS", "space_group": "P-1", "property": "electric field gradients and quadrupole couplings", "method": {"name": "r²SCAN+rVV10", "program": "dft", "known_error": "In our tests on 74 crystals, 83 quadrupole couplings of various elements lay typically 10% from the measured ones, and within 25% four times in five, though small ones can be far off."}, "notes": ["The gradients are for atoms at rest. Vzz is the tensor's principal value of largest size. A coupling is the size of eQVzz/h, for the isotope's tabulated quadrupole moment Q (Stone, IAEA, INDC(NDS)-0833, 2021). A site's number counts its element's sites in the structure's order.", "Our tests had no ²H, and no ¹⁴N in a molecule. Where water or a CH₃, NH₃ or NH₄ group turns, a measured coupling is an average, and can be far smaller.", "The remaining notes are on the crystal's structure and ground state.", "In a crystal of molecules, the gap in r²SCAN+rVV10 was typically 35 to 45% narrower than by G₀W₀ in our tests."], "caution": "Some of these results are doubtful; see the notes after them.", "structure": {"cell": {"a": 6.862, "b": 6.93, "c": 11.973, "alpha": 101.16, "beta": 98.58, "gamma": 111.6}, "sites": [["C", "2i", 0.0265, 0.2063, 0.3471], ["C", "2i", 0.0986, 0.2384, 0.9777], ["C", "2i", 0.1006, 0.3714, 0.0807], ["C", "2i", 0.1477, 0.8487, 0.6056], ["C", "2i", 0.1942, 0.3496, 0.5346], ["C", "2i", 0.2719, 0.1878, 0.9629], ["C", "2i", 0.2829, 0.4542, 0.1724], ["C", "2i", 0.3381, 0.4925, 0.7422], ["C", "2i", 0.4504, 0.2738, 0.0563], ["C", "2i", 0.4622, 0.407, 0.163], ["H", "2i", 0.0359, 0.5902, 0.9098], ["H", "2i", 0.0222, 0.1689, 0.2548], ["H", "2i", 0.2702, 0.0842, 0.8824], ["H", "2i", 0.2861, 0.5603, 0.2527], ["H", "2i", 0.5155, 0.5319, 0.6133], ["O", "2i", 0.1562, 0.4346, 0.7603], ["N", "2i", 0.2209, 0.3198, 0.4272], ["N", "2i", 0.3656, 0.4579, 0.6302], ["S", "2i", 0.0716, 0.7578, 0.4536], ["Cl", "2i", 0.4143, 0.9841, 0.6786], ["F", "2i", 0.0786, 0.8483, 0.1109], ["F", "2i", 0.3839, 0.7791, 0.9572]], "relaxed_in": "r²SCAN+rVV10", "starting_structure": "a measured one from the Crystallography Open Database"}, "values": {"sites": {"C1": {"Vzz_1e21_V_per_m2": -1.88, "asymmetry": 0.32}, "C2": {"Vzz_1e21_V_per_m2": -4.47, "asymmetry": 0.61}, "C3": {"Vzz_1e21_V_per_m2": 2.33, "asymmetry": 0.39}, "C4": {"Vzz_1e21_V_per_m2": 3.17, "asymmetry": 0.02}, "C5": {"Vzz_1e21_V_per_m2": -1.06, "asymmetry": 0.08}, "C6": {"Vzz_1e21_V_per_m2": 1.58, "asymmetry": 0.07}, "C7": {"Vzz_1e21_V_per_m2": 3.12, "asymmetry": 0.19}, "C8": {"Vzz_1e21_V_per_m2": 2.97, "asymmetry": 0.72}, "C9": {"Vzz_1e21_V_per_m2": -4.22, "asymmetry": 0.74}, "C10": {"Vzz_1e21_V_per_m2": -1.06, "asymmetry": 0.94}, "H1": {"Vzz_1e21_V_per_m2": 2.83, "asymmetry": 0.05, "isotope": "2H", "quadrupole_coupling_size_MHz": 0.196, "highest_NQR_line_MHz": 0.149}, "H2": {"Vzz_1e21_V_per_m2": 2.91, "asymmetry": 0.1, "isotope": "2H", "quadrupole_coupling_size_MHz": 0.201, "highest_NQR_line_MHz": 0.156}, "H3": {"Vzz_1e21_V_per_m2": 2.92, "asymmetry": 0.08, "isotope": "2H", "quadrupole_coupling_size_MHz": 0.202, "highest_NQR_line_MHz": 0.155}, "H4": {"Vzz_1e21_V_per_m2": 2.85, "asymmetry": 0.06, "isotope": "2H", "quadrupole_coupling_size_MHz": 0.197, "highest_NQR_line_MHz": 0.15}, "H5": {"Vzz_1e21_V_per_m2": 2.53, "asymmetry": 0.24, "isotope": "2H", "quadrupole_coupling_size_MHz": 0.175, "highest_NQR_line_MHz": 0.142}, "O": {"Vzz_1e21_V_per_m2": -14.4, "asymmetry": 0.15, "isotope": "17O", "quadrupole_coupling_size_MHz": 8.94, "highest_NQR_line_MHz": 2.67}, "N1": {"Vzz_1e21_V_per_m2": -6.23, "asymmetry": 0.46, "isotope": "14N", "quadrupole_coupling_size_MHz": 3.08, "highest_NQR_line_MHz": 2.66}, "N2": {"Vzz_1e21_V_per_m2": -6.62, "asymmetry": 0.5, "isotope": "14N", "quadrupole_coupling_size_MHz": 3.27, "highest_NQR_line_MHz": 2.87}, "S": {"Vzz_1e21_V_per_m2": 17.5, "asymmetry": 0.73, "isotope": "33S", "quadrupole_coupling_size_MHz": 29.3, "highest_NQR_line_MHz": 15.9}, "Cl": {"Vzz_1e21_V_per_m2": 37.2, "asymmetry": 0.02, "Vzz_axis": "towards a neighbouring C", "isotope": "35Cl", "quadrupole_coupling_size_MHz": 73.5, "highest_NQR_line_MHz": 36.7}, "F1": {"Vzz_1e21_V_per_m2": 27.6, "asymmetry": 0.2}, "F2": {"Vzz_1e21_V_per_m2": 27.7, "asymmetry": 0.22}}}, "ground_state": {"method": "r²SCAN+rVV10", "program": "dft", "energy_above_hull_meV_per_atom": 291, "magnetic_order": "none"}, "notes_on_the_results": {"notes": ["By Löwdin's projections, Cl's p orbital along the axis of Vzz holds 1.24 electrons, and the two across it 1.93 each on average. These counts move charge from anions to cations, so they compare only between sites with like neighbours, and to about 0.03 electron. In our tests such counts followed large changes of a gradient, but not always those of about 10%.", "Where the asymmetry is near 1, Vzz's sign and axis say little.", "The remaining notes are on the crystal's structure and ground state.", "Its volume ends 8% smaller than in the measured structure from which it began. The calculation leaves out thermal and zero-point expansion."]}, "run_times": {"this_property": ["r²SCAN+rVV10 single point with electric field gradients (44 atoms, 90 k-points): 16 s on 16 vCPUs (AMD EPYC).", "r²SCAN+rVV10 single point (44 atoms, 90 k-points): 41 s on 16 vCPUs (AMD EPYC).", "Together these used 15 vCPU-minutes."]}}